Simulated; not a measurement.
{"formula": "Ba8Sb4H2O", "space_group": "I4/mmm", "property": "electric field gradients and quadrupole couplings", "method": {"name": "r²SCAN+rVV10", "program": "dft", "known_error": "In our tests on 74 crystals, 83 quadrupole couplings of various elements lay typically 10% from the measured ones, and within 25% four times in five, though small ones can be far off."}, "notes": ["The gradients are for atoms at rest. Vzz is the tensor's principal value of largest size. A coupling is the size of eQVzz/h, for the isotope's tabulated quadrupole moment Q (Stone, IAEA, INDC(NDS)-0833, 2021). A site's number counts its element's sites in the structure's order.", "Spin–orbit coupling is left out, which can move the gradients at and beside Sb. In our tests it moved some heavy elements' by next to nothing, and Bi's in Bi₂Se₃ by over half.", "Our tests had no ²H. Where water or a CH₃, NH₃ or NH₄ group turns, a measured coupling is an average, and can be far smaller.", "The remaining notes are on the crystal's structure and ground state.", "Without spin–orbit coupling, a narrow gap in r²SCAN+rVV10 of a compound of Sb, Te, Hg or Tl can be too wide as well as too narrow.", "With spin–orbit coupling a gap in r²SCAN+rVV10 is usually too narrow, so it needn't be nearer the real one than the gap without."], "values": {"sites": {"Ba1": {"Vzz_1e21_V_per_m2": -20.7, "asymmetry": 0.37, "isotope": "137Ba", "quadrupole_coupling_size_MHz": 118, "highest_NQR_line_MHz": 60.4}, "Ba2": {"Vzz_1e21_V_per_m2": -8.31, "asymmetry": 0.0, "isotope": "137Ba", "quadrupole_coupling_size_MHz": 47.4, "highest_NQR_line_MHz": 23.7}, "Ba3": {"Vzz_1e21_V_per_m2": 1.41, "asymmetry": 0.0, "isotope": "137Ba", "quadrupole_coupling_size_MHz": 8.04, "highest_NQR_line_MHz": 4.02}, "Ba4": {"Vzz_1e21_V_per_m2": -6.05, "asymmetry": 0.0, "isotope": "137Ba", "quadrupole_coupling_size_MHz": 34.5, "highest_NQR_line_MHz": 17.3}, "Sb1": {"Vzz_1e21_V_per_m2": -1.34, "asymmetry": 0.0, "Vzz_axis": "along c (along its bonds to Ba and H)", "isotope": "121Sb", "quadrupole_coupling_size_MHz": 17.6, "highest_NQR_line_MHz": 5.29}, "Sb2": {"Vzz_1e21_V_per_m2": -4.33, "asymmetry": 0.0, "Vzz_axis": "along c (towards a neighbouring Ba)", "isotope": "121Sb", "quadrupole_coupling_size_MHz": 56.8, "highest_NQR_line_MHz": 17.0}, "O": {"Vzz_1e21_V_per_m2": 5.95, "asymmetry": 0.0, "isotope": "17O", "quadrupole_coupling_size_MHz": 3.68, "highest_NQR_line_MHz": 1.1}, "H": {"Vzz_1e21_V_per_m2": -0.05, "asymmetry": 0.0, "isotope": "2H", "quadrupole_coupling_size_MHz": 0.0035, "highest_NQR_line_MHz": 0.0026}}}, "structure": {"cell": {"a": 5.182, "c": 37.761}, "sites": [["Ba", "4c", 0, 0.5, 0], ["Ba", "4d", 0, 0.5, 0.25], ["Ba", "4e", 0, 0, 0.0846], ["Ba", "4e", 0, 0, 0.3407], ["Sb", "4e", 0, 0, 0.1798], ["Sb", "4e", 0, 0, 0.433], ["O", "2a", 0, 0, 0], ["H", "4e", 0, 0, 0.2711]], "relaxed_in": "r²SCAN+rVV10", "starting_structure": "a calculated one from the Materials Project"}, "ground_state": {"method": "r²SCAN+rVV10", "program": "dft", "energy_above_hull_meV_per_atom": 6, "magnetic_order": "none"}, "notes_on_the_results": {"notes": ["By Löwdin's projections, Sb1's p orbital along the axis of Vzz holds 1.33 electrons, and the two across it 1.34 each on average; Sb2's p orbital along the axis of Vzz holds 1.35 electrons, and the two across it 1.33 each on average. These counts move charge from anions to cations, so they compare only between sites with like neighbours, and to about 0.03 electron. In our tests an imbalance of under 0.2 electron followed the gradient poorly."]}, "run_times": {"this_property": ["r²SCAN+rVV10 single point with electric field gradients (15 atoms, 81 k-points): 25 s on 4 vCPUs (AMD EPYC).", "r²SCAN+rVV10 single point (15 atoms, 81 k-points): 42 s on 4 vCPUs (AMD EPYC).", "Together these used 4.5 vCPU-minutes."]}}